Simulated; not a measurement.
{"formula": "Te3Se", "space_group": "P4/mmm", "property": "optical response and colour of a metal", "method": {"name": "r²SCAN+rVV10", "program": "dft", "known_error": "In our tests on 21 metals, its reflectance near 633 nm missed the measured one by 4 percentage points in the median, but by 19 to 28 in copper, TiN and AuAl₂, and in an earlier test by 38 in VN."}, "notes": ["The spectrum is that of independent particles, without local fields or spin–orbit coupling. The free electrons' damping isn't calculated, but taken as 0.1 eV. The transitions between bands are smeared by 0.1 eV, and their lifetimes, which would smooth peaks and dips, are left out.", "A reflectance is a flat surface's at normal incidence, and the colour is that of its mirror reflection in daylight. They and ε are means over polarisations. The film is free-standing and has that mean ε, and the sunlight is AM1.5G. The sphere is far smaller than the wavelength, and a value for a range is a mean over photon energy.", "The lowest plasmon is taken as the first energy at which ε₁ rises through zero with an ε₂ under 2, or under 5 if that zero is sharp. The strongest peak of energy loss can lie far higher."], "values": {"unscreened_plasma_energy_of_free_electrons_eV": 10.42, "least_unscreened_plasma_energy_over_polarisations_eV": 10.26, "polarisation_of_plasmon_and_onset": "none, as they are those of the mean ε", "lowest_plasmon_eV": 5.7, "interband_onset_eV": null, "reflectance_percent": {"450 nm": 97, "550 nm": 97, "633 nm": 97, "650 nm": 97}, "permittivity_at_633_nm": {"ε1": -34, "ε2": 3.1}, "interband_ε2": {"0.5 eV": 110, "0.75 eV": 26, "1 eV": 14, "1.25 eV": 6.8, "1.5 eV": 4.2, "2 eV": 1.6, "3 eV": 0.51, "5 eV": 0.2}, "plasmonic_quality_−ε1/ε2_at_633_nm": 11, "colour_CIELAB": {"L*": 99, "a*": 0, "b*": 0, "C*": 0}, "sunlight_absorbed_by_an_opaque_piece_percent": 3, "daylight_through_a_10_nm_film_percent": 27, "width_of_hyperbolic_range_eV": 0.0, "absorption_of_a_small_sphere_in_water_um2_per_um3": {"400 to 700 nm": 1.7, "700 to 1350 nm": 0.31}, "mean_interband_ε2_from_800_to_2500_nm": 22}, "structure": {"cell": {"a": 4.363, "c": 6.178}, "sites": [["Te", "1a", 0, 0, 0], ["Te", "1b", 0, 0, 0.5], ["Te", "1c", 0.5, 0.5, 0], ["Se", "1d", 0.5, 0.5, 0.5]], "relaxed_in": "r²SCAN+rVV10", "starting_structure": "a calculated one from the Alexandria database"}, "ground_state": {"method": "r²SCAN+rVV10", "program": "dft", "energy_above_hull_meV_per_atom": 128, "magnetic_order": "none"}, "notes_on_the_results": {"notes": ["The free electrons' plasma energy is 10.42 eV (10.5 across c and 10.3 along c). With the transitions between bands, the lowest plasmon lies at 5.70 eV, where the mean ε₁ rises through zero and ε₂, with the free electrons' part, is 0.37. By axis, the lowest plasmons are: 5.69 eV across c and 5.72 eV along c.", "The mean ε₂ of the transitions between bands is already over 1 at 0.3 eV, the lowest energy that is looked at, so no onset is given. But it falls under 1 higher up. Counting only energies below 5 eV, it stays there longest from 2.34 eV, and that stretch ends at 6.82 eV. A clear window, in which it stays under 1 just above the plasmon, is looked for only where the plasmon lies under 5 eV.", "Between 0.5 and 5 eV, a small sphere of it in water absorbs with its most prominent peak at 4.50 eV, where its cross-section for each volume is 1434 μm² per μm³ and ε is −3.5 + 0.33i. The sphere's plasmon needs ε₁ near −3.5 and a small ε₂.", "From 7.75 eV to 7.87 eV, ε₁ is negative for one polarisation and positive for another. But to count as hyperbolic it has to be larger in size than ε₂ in both, and no such range is 0.05 eV wide. Within that stretch it comes nearest at 7.81 eV, where ε is 0.32 + 7.0i across c and −0.30 + 7.4i along c."]}, "run_times": {"this_property": ["r²SCAN+rVV10 single point with independent-particle optics (4 atoms, 490 k-points, 245-point k-mesh for the optics, 69 bands, k·p interpolation between the k-points): 40 s on 4 vCPUs (Intel Xeon)."]}}